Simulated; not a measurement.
{"formula": "K3PuSe4", "space_group": "P2/c", "property": "magnetic ground state among collinear orders", "method": {"name": "r²SCAN+rVV10", "program": "dft", "known_error": "On compounds of Ce, Yb and the actinides in our tests, it told rightly whether a magnet has a net moment or is an antiferromagnet in 29 of 41, and gave moments to 30 of 43 that have no magnetic order."}, "notes": ["The moments are spins alone, and a site's is that within a sphere whose radius is about 0.4 of its atom's shortest bond.", "A label such as Se1 counts that element's sites, in the structure's order.", "The values with spin–orbit coupling rest on a further run, with no atom moved and the spins started along c. All the others leave it out. A small change in an actinide's spin doesn't show that the coupling matters little.", "A partly filled 5f shell has several states in r²SCAN, and a calculation can end in one that is up to 0.1 eV per atom above the lowest, with another gap and another ranking of the magnetic orders.", "The moments on plutonium are the spins alone, without the orbital moment, which opposes the spin and is usually as large or larger. The real moments on plutonium, and their order, may be quite different, or they may vanish.", "r²SCAN puts the filled 5f levels of plutonium too high and the empty ones too low, so the real gap may be much wider than r²SCAN's."], "caution": "Some of these results are doubtful; see the notes after them.", "structure": {"cell": {"a": 8.028, "b": 9.074, "c": 7.377, "beta": 109.97}, "sites": [["K", "2e", 0, 0.1186, 0.25], ["K", "2e", 0, 0.6135, 0.25], ["K", "2f", 0.5, 0.3819, 0.25], ["Pu", "2f", 0.5, 0.8754, 0.25], ["Se", "4g", 0.2764, 0.3342, 0.5397], ["Se", "4g", 0.3008, 0.102, 0.9948]], "relaxed_in": "r²SCAN+rVV10", "starting_structure": "a calculated one from the Alexandria database"}, "values": {"magnetic_order": "antiferromagnetic", "kind_of_order_is_decided_in_this_method": true, "net_moment_μB_per_formula_unit": 0.0, "site_moments_μB": {"Pu": [3.97, -3.97], "Se1": [0.2, -0.2], "Se2": [0.23, -0.23]}, "with_spin_orbit": {"sizes_of_spin_moments_μB": {"Pu": 3.7, "Se": 0.18}}, "without_it_on_the_same_k_points": {"sizes_of_spin_moments_μB": {"Pu": 3.97, "Se": 0.22}}}, "ground_state": {"method": "r²SCAN+rVV10", "program": "dft", "energy_above_hull_meV_per_atom": 84}, "notes_on_the_results": {"notes": ["By their coarse meshes of k-points, the list's energies can be several meV off.", "Spins are parallel out to 7.75 Å, and opposed in all of the Pu–Pu pairs at 7.93 Å and in all at 8.03 Å. The spins form alternating (100) layers, 7.5 Å apart.", "This is the lowest state found from ten collinear starts. The list's distances and energies, per Pu, are from rougher runs with fewer k-points, on the structure relaxed from parallel spins. With the full k-points, and relaxed only where that promised a gain, this state lies 2.1 meV per Pu below parallel spins. Relaxing this order promised next to no gain, so its structure is the one to which the parallel start relaxed. The list leaves out further states, from +80 up.", "The ground state's band edges weren't searched for again with spin–orbit coupling, so its gap with that may be too wide."]}}